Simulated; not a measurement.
{"formula": "Ca5GaSi2", "space_group": "I4/mcm", "property": "electric field gradients and quadrupole couplings", "method": {"name": "r²SCAN", "program": "dft", "known_error": "These runs use the DFT code's usual PAW data, as the ground state did."}, "notes": ["The gradients are for atoms at rest. Vzz is the tensor's principal value of largest size. A coupling is the size of eQVzz/h, for the isotope's tabulated quadrupole moment Q (Stone, IAEA, INDC(NDS)-0833, 2021). A site's number counts its element's sites in the structure's order.", "The gradients are those of the magnetic state, whose order, uneven filling of the orbitals or slight distortion can give a site a gradient or an asymmetry that the structure's symmetry forbids. Where it makes a site's atoms differ, the largest is given. An NQR line leaves out the hyperfine field of that order, which would split it."], "caution": "Some of these results are doubtful; see the notes after them.", "structure": {"cell": {"a": 7.705, "c": 14.987}, "sites": [["Ca", "4c", 0, 0, 0], ["Ca", "16l", 0.1782, 0.6782, 0.1392], ["Ga", "4a", 0, 0, 0.25], ["Si", "8h", 0.3893, 0.8893, 0]], "relaxed_in": "r²SCAN", "starting_structure": "a calculated one from the Alexandria database"}, "values": {"sites": {"Ca1": {"Vzz_1e21_V_per_m2": 3.69, "asymmetry": 0.0, "isotope": "43Ca", "quadrupole_coupling_size_MHz": 3.64, "highest_NQR_line_MHz": 0.781}, "Ca2": {"Vzz_1e21_V_per_m2": 1.38, "asymmetry": 0.1, "isotope": "43Ca", "quadrupole_coupling_size_MHz": 1.36, "highest_NQR_line_MHz": 0.291}, "Ga": {"Vzz_1e21_V_per_m2": -3.6, "asymmetry": 0.0, "Vzz_axis": "along c", "isotope": "69Ga", "quadrupole_coupling_size_MHz": 14.9, "highest_NQR_line_MHz": 7.45}, "Si": {"Vzz_1e21_V_per_m2": -2.64, "asymmetry": 0.76}}}, "ground_state": {"method": "r²SCAN", "program": "dft", "energy_above_hull_meV_per_atom": 21, "magnetic_order": "antiferromagnetic"}, "notes_on_the_results": {"notes": ["At Ca1, Ca2 and Si, a coarser mesh of k-points may change the gradient by up to a quarter, or by 0.04 × 10²¹ V/m² where it is small.", "The remaining notes are on the crystal's structure and ground state.", "DFT often gives a metal weak moments that the real one lacks, so this one's may not be real."]}, "run_times": {"this_property": ["r²SCAN single point with electric field gradients (32 atoms, 128 k-points, spin-polarised): 37 s on 16 vCPUs (Intel Xeon).", "r²SCAN single point with electric field gradients on a coarser k-mesh as a check (32 atoms, 64 k-points, spin-polarised): 2.1 min on 4 vCPUs (Intel Xeon).", "Together these used 18 vCPU-minutes."]}}